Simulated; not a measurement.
{"step": "TiCpCl3* → Ti(cyclo[CCHCHCHCH])Cl3* + H*", "covered_by": "Cl*, 12 in the cell, or 8.6 a nm²", "abbreviations": {"Cp": "cyclopentadienyl, C5H5"}, "face": "Al₃Ti(110)", "about": "Part of a network of reactions for the thermal atomic layer deposition of Al3Ti on itself. The slab was cut from the crystal at rev-vdW-DF2's lattice (a = 3.833, c = 8.610 Å), and is 8.1 Å thick, with its lowest 57% of atoms held and Al outermost. In rev-vdW-DF2 it had the lowest surface energy of 23 endings of 9 low-index faces that aren't polar, each in its smallest cell, at chemical potentials midway between those of the film's equilibria with its two neighbouring solids. In rev-vdW-DF2's tests of this slab with Cl, CO and an adatom, a finer k-mesh than the energies' moved an energy of adsorption by up to 0.03 eV (1.9%), a wider cell (where the site was the same) by 0.007 eV (0.5%), and more held layers by 0.07 eV (4.5%), where the percentages are of those energies' mean size.", "method": "Plane-wave PAW DFT in our DFT code. rev-vdW-DF2 made the structures and vibrations, from starts that learned potentials proposed, and r²SCAN+rVV10, optB88-vdW and RPBE are single points on those structures. optB88-vdW is close kin to rev-vdW-DF2, so their agreement shows little. RPBE has no dispersion, so it binds large fragments too weakly, to the slab and to each other. A star marks what is adsorbed. Energies are electronic, with no zero-point energy unless they say so. PET-MAD ran with D3 dispersion. The slab is Al66Ti18, with its lowest 48 atoms held, in a cell of 1.40 nm² by 27.5 Å, with a dipole correction. Its k-mesh is 2×2 shifted for structures and 3×3 shifted for energies, which are extrapolated from a Gaussian smearing of 0.2 eV. Each energy had a search for lower electronic states. rev-vdW-DF2's also tested for a magnet, and the other methods have spin only where it found one. In a bond or a structure the slab's atoms are marked (s) and the layer's (l), and z is from the slab's highest atom under the layer alone. Atoms count as bonded within 1.22 times the sum of their covalent radii plus 0.1 Å, and hollows of different stacking aren't told apart. Wavenumbers are with the slab held still, so by the reduced mass the stretch of a bond to one of its atoms is too low, by up to about half where that atom is much the lighter. The layer is held still too, so the stretch of a heavy atom's bond to one of its light atoms can be several times too low. The layer's copies are spectators, and whatever the equation names is added to them. Every structure has that same count, which stay whole on the slab but are arranged anew, and its energy is taken against the layer alone, as its own search arranged it, which needn't be the lowest way. What is added can squeeze the spectators into the rest of a small cell, which can cost more than on a wide face at this coverage. Only a metal atom that is added, bare or in a complex, may bond to spectators, and not if one of its ligands is their like. Any other bond to one counts as another species, and so as another step. Whether such a layer would form, or last at a process's temperature, isn't tested here. Each reactant and product is at its lowest found, in a cell of its own with the whole layer. But TiCpCl3* was sought by landing the free molecule, so a lower form may lie behind a barrier. A path may pass through such a form, and the values still count from the given one.", "the_layer_alone_in_rev-vdW-DF2": {"copies_by_their_bonds": {"Cl to 2 Al": 8, "Cl to 2 Al and 1 Ti": 3, "Cl to 1 Al": 1}, "it_rebuilds_the_face": "It moves atoms of the slab by up to about 1.6 Å."}, "search": "The learned potential PET-MAD began 18 scans and 40 guesses with the bonds half made, tried tops in 112 further arrangements of the spectators, and refined the lowest. DFT tried 1 of its lowest paths, and a lower one may exist. Moves between sites, of the spectators too, are taken to be faster than the step.", "known_errors": ["Against 15 barriers of small molecules on Ru, Rh, Ir and NiAl, derived from measurements (three are those of functionals that match molecular beams, one of them RPBE), the mean absolute error was 0.41 eV (46% of the mean size) in rev-vdW-DF2, 0.50 (55%) in r²SCAN+rVV10, 0.35 (39%) in optB88-vdW and 0.16 (18%) in RPBE. On average rev-vdW-DF2 put the 7 from the gas 0.56 eV (77%) too low, the 5 splittings on the surface 0.29 eV (31%) too low and the 3 recombinations 0.28 eV (22%) too high. In rev-vdW-DF2, 29 differences between them of over 0.2 eV (0.87 on average) were 58% off, and 86% had the right sign. So rev-vdW-DF2 missed our pass mark (0.2 eV and 25%, with differences under 50% off and 85% right in sign). RPBE met it. Trends between faces are barely tested. No measured case had a halogen, a precursor or a large ligand, or was on Mo or a silicide.", "In all 26 whole reactions that were checked against tabulated enthalpies (of metal halides, carbonyls and RuO₄), all four methods put the way from the gaseous precursor to the film too far uphill, by a mean 1.6 to 1.9 eV a molecule (47% to 57% of the mean size). Their spread doesn't show this error, and how it's shared among the steps is unknown.", "That check is of clean faces. Among spectators only two values were checked, water's binding among O on Ru and CO's barrier to burning among O on Rh (with 0.44 of a layer, against the measured 0.5), and the mean absolute error was 0.18 eV (20% of the mean size) in rev-vdW-DF2, 0.33 (37%) in r²SCAN+rVV10, 0.18 (21%) in optB88-vdW and 0.27 (30%) in RPBE. These are too few for a pass.", "A lower arrangement may exist. A fragment that is no step's reactant has seldom had such a start.", "Of 161 random states and tops on covered faces, a search twice as long from another seed found one lower by over 0.1 eV for 29 (18%), by 1.12 eV at most, and only a higher one for 25. It found one for 1 of the 2 that had none.", "In 14 random cases with no spin in the narrower cells, VASP's r²SCAN+rVV10 gave the saddles' heights over their two ends within 0.008 eV of this program's on average (1.0% of their mean size), and 0.04 eV at worst."], "outcome": "The top is a saddle that was converged on DFT's forces, with a negative curvature along its mode. DFT relaxations from its two sides gave the structures before and after it. Those could stop at 0.05 eV/Å, so either may be a shelf and no true minimum.", "top_above_the_reactants_eV": {"covered": {"rev-vdW-DF2": 2.07, "r²SCAN+rVV10": 2.08, "optB88-vdW": 2.16, "RPBE": 3.06, "range": "0.99 eV, 42% of their mean size (0.09 eV without RPBE)"}, "clean": {"rev-vdW-DF2": 1.0, "r²SCAN+rVV10": 1.03, "optB88-vdW": 1.14, "RPBE": 1.69}}, "top_above_the_free_molecule_eV": {"covered": {"rev-vdW-DF2": 1.52, "r²SCAN+rVV10": 1.54, "optB88-vdW": 1.4, "RPBE": 3.74, "range": "2.34 eV, 114% of their mean size (0.14 eV without RPBE)", "signs": "agree"}, "clean": {"rev-vdW-DF2": 0.08, "r²SCAN+rVV10": -0.09, "optB88-vdW": 0.07, "RPBE": 1.58}}, "rise_of_the_top_from_the_clean_face_eV": {"rev-vdW-DF2": 1.44, "r²SCAN+rVV10": 1.63, "optB88-vdW": 1.33, "RPBE": 2.16, "range": "0.83 eV, 51% of their mean size (0.30 eV without RPBE)", "signs": "agree"}, "rates": {"about": "By transition-state theory, at kT/h over the highest in free energy of the top and the two sides, with no tunnelling, diffusion or count of equivalent paths. Where two fragments meet, a constant is per site, and is to be multiplied by both coverages. The adsorbate's atoms vibrate harmonically on a rigid slab, with imaginary modes and those under 50 cm⁻¹ raised to that, which understates the entropy of what is loosely bound. They leave out the layer's own vibrations and the entropy of its arrangements. The products apart have no energy here, so no rise to them is counted.", "°C": [200, 300, 400], "forward": {"rev-vdW-DF2_zero_point_change_to_the_top_eV": -0.18, "rev-vdW-DF2_prefactor_over_the_top_at_300_°C_per_s": "8.5e+11", "log10_rate_constant_per_s": {"rev-vdW-DF2": [-8.2, -4.7, -2.1], "r²SCAN+rVV10": [-8.4, -4.8, -2.3], "optB88-vdW": [-9.2, -5.5, -2.8], "RPBE": [-18.8, -13.4, -9.6], "range": [10.6, 8.7, 7.5], "range_without_RPBE": [1.0, 0.8, 0.7]}}, "from_the_gas": {"about": "Of an ideal gas that is trapped at every collision, and then either leaves or takes this step, on 15 sites a nm². It assumes a free way to where the path begins, which may be a ready hole in the layer, so the real chance may be orders of magnitude lower.", "collisions_per_site_and_s_at_10_Pa": [5500.0, 5000.0, 4600.0], "log10_chance_per_collision_if_the_way_in_is_free": {"rev-vdW-DF2": [-20.4, -17.7, -15.7], "r²SCAN+rVV10": [-20.6, -17.9, -15.9], "optB88-vdW": [-19.2, -16.7, -14.9], "RPBE": [-44.1, -37.3, -32.4], "range": [24.9, 20.6, 17.5], "range_without_RPBE": [1.4, 1.2, 1.0]}}}, "in_rev-vdW-DF2": {"apart": {"TiCpCl3*": "no bond to the slab"}, "along_the_path": {"before": {"eV_against_the_top_on_the_structures_mesh": -1.92, "parting_C2–H3_Å": 1.08, "bonded": "Cl to 1 Al"}, "top": {"eV_against_the_top_on_the_structures_mesh": 0.0, "parting_C2–H3_Å": 1.49, "bonded": "C to 1 Al; H to 1 Al"}, "after": {"eV_against_the_top_on_the_structures_mesh": -1.41, "parting_C2–H3_Å": 2.92, "bonded": "C to 1 Al; H to 2 Al and 1 Ti"}}, "at_the_top": {"bonds_to_the_slab_Å": {"C2–Al(s)": [2.11], "H3–Al(s)": [1.81]}, "own_bonds_Å": {"Ti1–C2": 2.4, "Ti1–C4": 2.37, "C2–C4": 1.45, "Ti1–C6": 2.36, "C4–C6": 1.41, "Ti1–C8": 2.37, "C6–C8": 1.42, "Ti1–C10": 2.36, "C2–C10": 1.45, "C8–C10": 1.41, "Ti1–Cl12": 2.22, "Ti1–Cl13": 2.26, "Ti1–Cl14": 2.22}, "bader_charge_e": -0.9, "bader_charges_e": {"Ti1": 1.83, "C2": -0.62, "C4": -0.14, "C6": -0.13, "C8": -0.11, "C10": -0.14, "Cl12": -0.52, "Cl13": -0.57, "Cl14": -0.52}, "work_function_eV": {"the_layer_alone": 5.17, "with_it": 5.07}, "wavenumbers_cm-1": "1246i 30 43 51 69 90 119 124 134 148 165 192 203 287 304 336 403 430 432 571 614 684 813 828 829 834 885 914 994 1051 1058 1116 1171 1281 1285 1369 1412 1413 3129 3150 3165 3171", "to_the_nearest_spectators_Å": ["H5–Cl(l) 2.37", "H11–Cl(l) 2.41", "C10–Cl(l) 3.07"], "structure_Å": "Ti1 0.00 0.00 3.09; C2 -0.40 -1.40 1.19; H3 -0.50 -2.03 -0.15; C4 -1.51 -1.54 2.11; H5 -2.53 -1.24 1.92; C6 -1.06 -2.09 3.33; H7 -1.68 -2.27 4.21; C8 0.33 -2.35 3.21; H9 0.98 -2.75 3.98; C10 0.74 -1.92 1.93; H11 1.76 -1.96 1.57; Cl12 -1.76 1.31 3.44; Cl13 1.34 1.26 1.78; Cl14 1.07 0.04 5.04; Al(s) -0.19 -0.31 -0.60; Cl(l) -4.05 0.36 1.03; Cl(l) 3.84 -0.87 1.03; Cl(l) 1.19 -4.00 -0.28"}}, "notes": ["TiCpCl3* is bound differently on the clean face (Cl to 1 Al (×2)), so the two faces' values are of unlike states.", "In RPBE the reactant lies above the free molecule at this structure, so barriers and rates from that state mean little there."], "doubts": ["Some of these results are doubtful; see the notes after them."], "notes_on_the_results": {"doubts": ["TiCpCl3*, with the layer, moves an atom of the slab by about 1.7 Å, so it doesn't simply lie on the face as that was cut.", "In rev-vdW-DF2 2 of 6 starts of TiCpCl3* didn't stay as they were. The lowest of those moved an atom of the surface by 2.2 Å, 0.06 eV above the given state.", "TiCpCl3* on the clean face has a moment in r²SCAN+rVV10 that differs from rev-vdW-DF2's by over 2 μB, so that energy may include the slab's own magnetism.", "The top, with the layer, moves an atom of the slab by about 1.67 Å, so it doesn't simply lie on the face as that was cut.", "The layer itself may not last. In rev-vdW-DF2 a structure of it in which one of the slab's atoms left its site lay 0.43 eV lower, and was set aside.", "The clean face's top has a moment in r²SCAN+rVV10 that differs from rev-vdW-DF2's by over 2 μB, so that energy may include the slab's own magnetism."]}, "run_times": ["a search for a fragment's layers with the learned potential PET-MAD (108 atoms): 3,457 s on 16 vCPUs (AMD EPYC).", "anneals by molecular dynamics, and relaxations with a learned potential, and not DFT (96 atoms): 129 s on one shared H100.", "relaxations with a learned potential, and not DFT (96 atoms): 2 s on one shared H100.", "rev-vdW-DF2 relaxation of a slab in our DFT code, 5 runs (96 atoms): 87 to 170 s each on 16 vCPUs (AMD EPYC).", "rev-vdW-DF2 single point on a slab in our DFT code, with a search for lower electronic states, 4 runs (96 to 110 atoms): 40 to 525 s each on 16 vCPUs (AMD EPYC, Intel Xeon).", "a search for a fragment's poses with the learned potential PET-MAD (98 atoms): 446 s on 16 vCPUs (AMD EPYC).", "a search for a step's saddles with the learned potential PET-MAD, 2 runs (98 to 110 atoms): 1,756 to 3,771 s each on 16 vCPUs (Intel Xeon).", "a search for a fragment's poses among spectators with the learned potential PET-MAD (110 atoms): 1,387 s on 16 vCPUs (Intel Xeon).", "rev-vdW-DF2 search for a saddle and its ends in our DFT code, with the learned potential PET-MAD choosing the steps (110 atoms): 1,041 s on 16 vCPUs (Intel Xeon).", "r²SCAN+rVV10 single point on a slab in our DFT code, with a search for lower electronic states, 2 runs (96 to 110 atoms): 178 to 314 s each on 16 vCPUs (AMD EPYC, Intel Xeon).", "optB88-vdW single point on a slab in our DFT code, with a search for lower electronic states, 2 runs (96 to 110 atoms): 39 to 100 s each on 16 vCPUs (AMD EPYC, Intel Xeon).", "RPBE single point on a slab in our DFT code, with a search for lower electronic states, 2 runs (96 to 110 atoms): 29 to 90 s each on 16 vCPUs (AMD EPYC, Intel Xeon).", "rev-vdW-DF2 force constants of an adsorbate by finite differences in our DFT code, 3 runs (110 atoms): 337 to 1,144 s each on 16 vCPUs (AMD EPYC, Intel Xeon)."]}